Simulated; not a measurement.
{"material": "amorphous SiO₂/largely crystalline HfO₂ with an oxide layer of 75% Al and 25% Sr", "family": "dipole layers between amorphous silica and largely crystalline hafnia", "design": {"dopant": "Al", "codopant": "Sr", "share": 25}, "added_cations_1e14_per_cm2": {"Al": 5.44, "Sr": 1.81}, "method": "Learned potentials made this structure. NEP89 quenched the two films, and PET-MAD relaxed them, and then, with every mass set to 25 u, melted the middle of the stack at 5000 K, held it at 3200 K for 4.5 ps, cooled it to 1400 K in 9 ps and then to 100 K, and relaxed it. r²SCAN at 500 eV (PAW, Γ point, dipole correction) then relaxed it for up to 12 steps, towards 0.12 eV/Å. Atoms tagged 0 stayed where the potentials put them, and those tagged 2 moved as one body. The undoped stacks' and crystalline oxides' values were calculated beforehand in the DFT code, with the same PAW files. A threshold shift is the vacuum step of a blank, which is the same stack with a layer of HfO₂, less this stack's.", "check_against_measurements": "This method missed its check: for six elements, differences between mean shifts were 0.32 V off, where 0.25 was allowed and predicting no change gives 0.44. That supports a large change's direction, and not its size. The other quantities are unchecked. Measured with Al alone, in other stacks: +40 mV for each 10¹⁴/cm² (Suarez-Segovia et al., IEEE Electron Device Letters), and +0.12 V for 0.56 nm of its oxide (Zheng et al., IEEE Transactions on Electron Devices, 2022). Measured with Sr alone, in other stacks: the most negative of five caps of unknown dose (Kirsch et al., Applied Physics Letters, 2008), whose shifts were 0.25 to 0.6 V in size (Sivasubramani et al., VLSI Symposium 2007).", "limits": "There is no silicon channel, gate metal or fixed charge, and the layer was put at the interface by hand. The potentials have no explicit long-range electrostatics. PET-MAD's energies favour large dipoles more than r²SCAN's do, so it probably exaggerates differences between layers. The slab's free faces can set its gap. The melt's height is fixed by an assumed volume for each oxide, which the added thickness mostly repeats.", "note": "This is one small glass. Its step scatters from glass to glass by 0.6 to 1.2 V, depending on the layer, so only the mean of many is a prediction. A state's shares are as the DFT code divides it among the atoms, and another division would give other shares.", "zero_of_the_shifts": "The blank only adds HfO₂ to HfO₂, which should shift nothing, yet its vacuum step lies 0.26 ± 0.05 V from that of the stack with no layer, for an unknown cause. So the zero of these shifts is unsure by about that much, and those from the blank were mostly more negative than the measured ones. This layer's mean shift is negative from the blank and positive from the stack with no layer, so the calculation doesn't show which way it moves a threshold.", "threshold_shift_of_all_cells_V": {"mean": -0.218, "standard_error": 0.081, "cells": 128, "mean_from_the_stack_with_no_layer": 0.046}, "r2SCAN": {"vacuum_step_hafnia_less_silica_eV": -2.301, "slab_gap_eV": 4.105, "highest_filled_state_shares": {"O": 0.95, "Si": 0.01, "Hf": 0.01, "Al": 0.02, "Sr": 0.01}, "lowest_empty_state_shares": {"O": 0.4, "Si": 0.0, "Hf": 0.6, "Al": 0.0, "Sr": 0.0}, "threshold_shift_V": 0.641, "largest_force_left_eV_per_angstrom": 0.103, "dopants": {"Al": {"effective_coordination_number": 4.27, "oxygen_bond_angstrom": 1.801, "share_of_its_oxygens_on_Si": 0.52, "share_of_its_oxygens_on_Hf": 0.43}, "Sr": {"effective_coordination_number": 5.95, "oxygen_bond_angstrom": 2.602, "share_of_its_oxygens_on_Si": 0.54, "share_of_its_oxygens_on_Hf": 0.38}}, "Si_O_Si_bridges": 42, "oxygens_on_one_Si": 12, "O_O_bonds": 0}, "structure_from_the_learned_potentials": {"cell_angstrom": [10.5, 10.5, 28.0], "elements": "O O O O O O Si O O O O Si O Si O O O O O O Si Si O O O Si O O Si Si O O Si O O O Si Si O O O Si O Si O Si O O O O O Si Si Si O O Si Si O Si O Si O Si O O O Si O O O Si O Hf Hf O O Hf O Hf Hf O O Hf O O Hf O O O O O Hf Hf Hf O O O O O O Hf O Hf O O O Hf O Hf O Hf Hf Hf O O Hf O O O O O O Hf O O O O O O O O Hf O O O Hf Hf O O Hf Hf O O O Al Sr Al Al O Al Al O Sr O O O O O O Al O O", "tags": "0111001010010010101010111001010000101100101101000110011100100100110111011222112211222222211111112221222212221112211111212111122211211221212221111111111111111111111", "positions_angstrom": [[5.513, 0.102, 5.472], [9.451, 0.736, 9.733], [10.113, 8.465, 11.977], [6.199, 6.799, 10.261], [1.048, 9.253, 6.235], [4.401, 6.578, 8.36], [4.282, 3.796, 9.605], [0.268, 1.223, 5.431], [5.718, 2.529, 13.164], [9.171, 1.807, 7.417], [7.974, 6.078, 5.303], [0.124, 2.435, 14.838], [6.774, 4.021, 6.281], [9.333, 6.546, 8.044], [8.449, 0.202, 12.14], [2.059, 8.61, 8.549], [8.268, 8.895, 10.207], [5.366, 3.629, 8.362], [9.531, 6.756, 9.658], [2.837, 3.448, 8.922], [5.212, 7.62, 9.298], [8.251, 4.642, 6.081], [3.883, 5.162, 10.497], [8.165, 6.737, 11.879], [3.68, 0.844, 12.334], [6.03, 10.327, 8.486], [4.247, 4.987, 6.318], [6.695, 0.33, 9.912], [10.263, 1.562, 8.569], [2.59, 8.505, 10.04], [8.074, 7.434, 7.49], [4.642, 2.486, 6.064], [9.298, 1.867, 5.797], [9.106, 3.44, 5.359], [1.159, 0.01, 12.929], [2.879, 0.58, 5.971], [4.3, 2.358, 12.326], [2.464, 5.661, 11.154], [4.71, 0.629, 7.945], [7.489, 8.835, 5.376], [0.417, 3.771, 13.772], [4.408, 0.924, 6.355], [2.014, 7.149, 10.705], [2.151, 0.554, 11.787], [7.22, 0.104, 7.432], [6.532, 3.964, 13.446], [5.75, 8.758, 8.249], [9.016, 5.047, 7.47], [2.831, 7.26, 6.415], [1.729, 1.912, 10.966], [2.132, 9.862, 10.728], [1.318, 0.357, 6.351], [1.547, 7.996, 7.142], [1.574, 3.182, 9.951], [3.232, 3.27, 13.07], [1.352, 4.553, 10.761], [7.268, 7.373, 6.056], [4.265, 6.544, 6.738], [4.665, 2.75, 10.783], [5.257, 3.793, 6.75], [1.049, 0.831, 7.888], [6.542, 6.649, 11.861], [5.643, 7.14, 6.096], [7.098, 10.354, 5.82], [6.074, 5.192, 12.475], [4.185, 8.444, 10.227], [0.276, 7.023, 7.424], [8.213, 10.483, 10.526], [3.454, 7.69, 14.498], [0.229, 2.984, 9.122], [8.124, 0.929, 5.159], [9.1, 7.713, 10.947], [2.234, 10.16, 19.199], [0.496, 2.072, 22.411], [0.496, 7.327, 22.409], [5.749, 3.225, 22.832], [9.353, 7.492, 18.609], [5.751, 3.615, 17.578], [9.25, 8.476, 22.834], [9.247, 9.912, 21.305], [0.466, 0.845, 18.758], [9.209, 10.266, 19.243], [2.241, 8.474, 22.835], [7.496, 7.328, 22.414], [7.496, 0.823, 20.824], [3.995, 0.822, 20.822], [2.246, 4.661, 21.312], [5.747, 8.476, 22.841], [9.247, 6.034, 22.782], [5.704, 4.915, 19.196], [9.471, 2.2, 18.593], [3.762, 7.537, 17.074], [5.864, 8.99, 17.161], [2.24, 8.853, 17.586], [7.532, 0.938, 18.666], [9.178, 4.997, 19.179], [7.5, 3.549, 21.017], [3.996, 6.074, 20.827], [0.499, 6.065, 20.829], [5.705, 2.171, 19.004], [0.498, 3.54, 21.02], [3.996, 7.325, 22.413], [5.743, 0.785, 22.779], [2.245, 9.91, 21.304], [0.501, 10.072, 17.191], [0.496, 8.789, 21.011], [2.249, 6.032, 22.783], [5.748, 4.665, 21.308], [5.597, 6.722, 15.316], [3.955, 1.087, 18.625], [8.077, 3.606, 13.136], [5.746, 9.913, 21.31], [9.25, 4.663, 21.311], [7.597, 6.512, 18.735], [5.871, 10.162, 18.988], [2.373, 4.91, 19.01], [2.383, 3.735, 17.139], [2.574, 5.037, 15.352], [2.244, 3.222, 22.84], [5.802, 7.48, 18.682], [3.997, 3.548, 21.023], [7.393, 2.441, 17.176], [4.108, 2.518, 17.074], [4.034, 6.308, 18.754], [6.4, 4.308, 15.035], [9.245, 0.782, 22.778], [3.997, 8.796, 21.024], [0.496, 0.816, 20.826], [7.426, 5.075, 17.252], [4.217, 5.066, 17.117], [7.495, 6.075, 20.83], [0.444, 4.661, 17.326], [9.421, 8.723, 16.632], [9.247, 3.224, 22.837], [5.744, 6.034, 22.782], [7.684, 10.141, 17.047], [7.497, 2.079, 22.407], [0.521, 6.265, 18.629], [7.495, 8.796, 21.023], [2.245, 0.78, 22.776], [3.995, 2.075, 22.408], [9.085, 3.772, 17.491], [0.717, 7.553, 16.841], [8.741, 5.92, 14.825], [2.077, 2.136, 18.515], [7.181, 5.992, 15.642], [7.346, 0.903, 14.597], [9.898, 10.135, 13.119], [9.216, 4.439, 14.126], [1.39, 2.441, 15.811], [2.15, 4.37, 13.782], [5.144, 8.121, 14.238], [3.946, 10.077, 17.283], [1.239, 7.814, 13.684], [5.783, 9.46, 15.184], [9.358, 3.269, 15.538], [9.85, 1.185, 14.232], [7.59, 7.573, 16.751], [2.192, 7.462, 19.038], [2.297, 5.775, 12.758], [3.85, 6.338, 15.678], [5.865, 7.827, 12.702], [9.615, 9.127, 14.707]]}, "structure_after_r2SCAN": {"cell_angstrom": [10.5, 10.5, 28.0], "elements": "O O O O O O Si O O O O Si O Si O O O O O O Si Si O O O Si O O Si Si O O Si O O O Si Si O O O Si O Si O Si O O O O O Si Si Si O O Si Si O Si O Si O Si O O O Si O O O Si O Hf Hf O O Hf O Hf Hf O O Hf O O Hf O O O O O Hf Hf Hf O O O O O O Hf O Hf O O O Hf O Hf O Hf Hf Hf O O Hf O O O O O O Hf O O O O O O O O Hf O O O Hf Hf O O Hf Hf O O O Al Sr Al Al O Al Al O Sr O O O O O O Al O O", "tags": "0111001010010010101010111001010000101100101101000110011100100100110111011222112211222222211111112221222212221112211111212111122211211221212221111111111111111111111", "positions_angstrom": [[5.513, 0.102, 5.472], [9.471, 0.707, 9.708], [10.184, 8.48, 11.928], [6.285, 6.749, 10.139], [1.048, 9.253, 6.235], [4.401, 6.578, 8.36], [4.284, 3.821, 9.58], [0.268, 1.223, 5.431], [5.807, 2.608, 13.115], [9.171, 1.807, 7.417], [7.974, 6.078, 5.303], [0.312, 2.598, 14.572], [6.774, 4.021, 6.281], [9.333, 6.546, 8.044], [8.523, 0.213, 12.085], [2.059, 8.61, 8.549], [8.3, 8.878, 10.191], [5.366, 3.629, 8.362], [9.568, 6.741, 9.644], [2.837, 3.448, 8.922], [5.238, 7.606, 9.276], [8.251, 4.642, 6.081], [3.896, 5.201, 10.441], [8.242, 6.715, 11.826], [3.778, 0.904, 12.328], [6.03, 10.327, 8.486], [4.247, 4.987, 6.318], [6.706, 0.312, 9.915], [10.263, 1.562, 8.569], [2.638, 8.567, 10.016], [8.074, 7.434, 7.49], [4.642, 2.486, 6.064], [9.298, 1.867, 5.797], [9.106, 3.44, 5.359], [1.312, -0.069, 12.846], [2.879, 0.58, 5.971], [4.383, 2.418, 12.296], [2.478, 5.743, 11.054], [4.71, 0.629, 7.945], [7.489, 8.835, 5.376], [0.539, 3.921, 13.487], [4.408, 0.924, 6.355], [1.996, 7.229, 10.648], [2.268, 0.598, 11.743], [7.22, 0.104, 7.432], [6.59, 4.059, 13.364], [5.75, 8.758, 8.249], [9.016, 5.047, 7.47], [2.831, 7.26, 6.415], [1.78, 2.001, 11.036], [2.303, 10.006, 10.582], [1.318, 0.357, 6.351], [1.547, 7.996, 7.142], [1.578, 3.217, 9.96], [3.36, 3.358, 13.054], [1.355, 4.636, 10.692], [7.268, 7.373, 6.056], [4.265, 6.544, 6.738], [4.723, 2.798, 10.756], [5.257, 3.793, 6.75], [1.049, 0.831, 7.888], [6.623, 6.687, 11.733], [5.643, 7.14, 6.096], [7.098, 10.354, 5.82], [6.101, 5.279, 12.411], [4.225, 8.398, 10.245], [0.276, 7.023, 7.424], [8.234, 10.467, 10.483], [3.586, 7.908, 14.24], [0.224, 2.969, 9.161], [8.124, 0.929, 5.159], [9.17, 7.716, 10.912], [2.458, 10.449, 18.859], [0.725, 2.381, 22.066], [0.726, 7.636, 22.065], [5.978, 3.534, 22.488], [9.556, 7.778, 18.298], [5.967, 3.907, 17.177], [9.48, 8.785, 22.489], [9.477, 10.221, 20.961], [0.703, 1.152, 18.421], [9.438, 10.511, 18.849], [2.471, 8.783, 22.491], [7.725, 7.637, 22.07], [7.725, 1.132, 20.48], [4.225, 1.131, 20.478], [2.476, 4.97, 20.968], [5.976, 8.785, 22.497], [9.476, 6.343, 22.438], [5.947, 5.216, 18.848], [9.695, 2.489, 18.308], [4.034, 7.854, 16.761], [6.018, 9.266, 16.861], [2.467, 9.153, 17.239], [7.733, 1.25, 18.336], [9.4, 5.302, 18.861], [7.729, 3.858, 20.673], [4.226, 6.383, 20.483], [0.729, 6.374, 20.485], [5.921, 2.467, 18.647], [0.727, 3.848, 20.676], [4.225, 7.634, 22.069], [5.973, 1.094, 22.435], [2.475, 10.219, 20.96], [0.752, 10.388, 16.855], [0.726, 9.098, 20.666], [2.478, 6.341, 22.439], [5.977, 4.974, 20.964], [5.785, 6.929, 14.991], [4.186, 1.39, 18.293], [8.12, 3.679, 13.016], [5.975, 10.222, 20.965], [9.48, 4.972, 20.967], [7.786, 6.787, 18.415], [6.064, 10.466, 18.684], [2.585, 5.208, 18.7], [2.588, 4.02, 16.87], [2.695, 5.318, 15.146], [2.474, 3.53, 22.496], [6.007, 7.788, 18.408], [4.226, 3.857, 20.679], [7.629, 2.735, 16.896], [4.3, 2.814, 16.754], [4.265, 6.614, 18.431], [6.477, 4.452, 14.945], [9.475, 1.091, 22.433], [4.227, 9.105, 20.68], [0.725, 1.124, 20.481], [7.657, 5.366, 16.946], [4.412, 5.367, 16.812], [7.725, 6.384, 20.485], [0.65, 4.939, 17.024], [9.566, 9.098, 16.526], [9.476, 3.533, 22.493], [5.974, 6.343, 22.438], [7.84, 10.444, 16.734], [7.726, 2.388, 22.062], [0.745, 6.565, 18.285], [7.725, 9.105, 20.678], [2.474, 1.089, 22.432], [4.225, 2.384, 22.064], [9.297, 4.053, 17.198], [0.93, 7.841, 16.546], [8.922, 6.044, 14.56], [2.295, 2.434, 18.231], [7.387, 6.283, 15.368], [7.53, 1.041, 14.274], [10.04, 10.174, 12.984], [9.346, 4.552, 13.852], [1.611, 2.707, 15.509], [2.263, 4.489, 13.655], [5.269, 8.342, 13.946], [4.163, 10.394, 16.946], [1.242, 7.776, 13.739], [5.933, 9.664, 14.89], [9.566, 3.426, 15.294], [10.063, 1.337, 13.981], [7.762, 7.846, 16.47], [2.425, 7.761, 18.695], [2.396, 5.878, 12.649], [4.037, 6.58, 15.389], [5.994, 7.968, 12.442], [9.703, 9.308, 14.582]]}, "run_times": ["melt and quench of 2 cells with the learned potential PET-MAD, 64 runs (163 atoms): 3,071 to 5,896 s each on 4 vCPUs (AMD EPYC, Intel Xeon).", "r²SCAN relaxation, 128 runs (163 atoms): 116 to 960 s each on 16 vCPUs (AMD EPYC, Intel Xeon).", "HSE06 single point, 4 runs (163 atoms): 497 to 855 s each on 16 vCPUs (AMD EPYC, Intel Xeon)."]}